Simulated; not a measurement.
{"formula": "Na3Sc2USe6", "space_group": "C2/m", "property": "a calculation that gave no result", "of": {"calculation": "an absorption spectrum", "settings": {"gap": "HSE06", "wavelength": 589, "thickness": 500}}, "method": {"name": "an absorption spectrum, for the crystal as relaxed in r²SCAN", "program": "dft"}, "notes": ["The remaining notes are on the crystal's structure and ground state.", "A partly filled 5f shell has several states in r²SCAN, and a calculation can end in one that is up to 0.1 eV per atom above the lowest, with another gap and another ranking of the magnetic orders.", "The ground state's moments on uranium are the spins alone, without the orbital moments that spin–orbit coupling brings. The real moments on uranium, and their order, may be quite different, or they may vanish.", "With spin–orbit coupling a gap in r²SCAN is usually too narrow, so it needn't be nearer the real one than the gap without.", "r²SCAN can choose the wrong magnetic order, or give one to a crystal that really has none."], "caution": "The crystal's structure or ground state is in some doubt; see the notes after the results.", "structure": {"cell": {"a": 6.998, "b": 12.131, "c": 7.301, "beta": 108.75}, "sites": [["Na", "2a", 0, 0, 0], ["Na", "4g", 0, 0.3365, 0], ["Sc", "4h", 0, 0.1673, 0.5], ["U", "2d", 0, 0.5, 0.5], ["Se", "4i", 0.2237, 0, 0.7256], ["Se", "8j", 0.2513, 0.3241, 0.725]], "relaxed_in": "r²SCAN", "starting_structure": "a calculated one from the Alexandria database"}, "ground_state": {"method": "r²SCAN", "program": "dft", "energy_above_hull_meV_per_atom": 13, "magnetic_order": "ferromagnetic"}, "notes_on_the_results": {"notes": ["The electrons settled in another state when the spectrum was calculated.", "The remaining notes are on the crystal's structure and ground state.", "In r²SCAN, a gap as narrow as this crystal's is often half the real one, or less."]}, "run_times": {"this_calculation": ["r²SCAN single point with independent-particle optics (12 atoms, 180 k-points, 1 k-point for the optics, 38 empty bands, spin-polarised): 48 s on 16 vCPUs (AMD EPYC)."]}}